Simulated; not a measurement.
{"formula": "AgAu5", "space_group": "Cm", "property": "electric field gradients and quadrupole couplings", "method": {"name": "r²SCAN", "program": "dft", "known_error": "These runs use's own PAW data, which differ from the ground state's."}, "notes": ["The gradients are for atoms at rest. Vzz is the tensor's principal value of largest size. A coupling is the size of eQVzz/h, for the isotope's tabulated quadrupole moment Q (Stone, IAEA, INDC(NDS)-0833, 2021). A site's number counts its element's sites in the structure's order.", "Spin–orbit coupling is left out, which can move the gradients at and beside Au. In our tests it moved some heavy elements' by next to nothing, and Bi's in Bi₂Se₃ by over half."], "caution": "Some of these results are doubtful; see the notes after them.", "values": {"sites": {"Ag": {"Vzz_1e21_V_per_m2": 2.32, "asymmetry": 0.51}, "Au1": {"Vzz_1e21_V_per_m2": 2.81, "asymmetry": 0.77, "Vzz_axis": "at 90° to its shortest bond (to Au)", "isotope": "197Au", "quadrupole_coupling_size_MHz": 37.2, "highest_NQR_line_MHz": 20.3}, "Au2": {"Vzz_1e21_V_per_m2": 3.88, "asymmetry": 0.44, "Vzz_axis": "at 90° to its shortest bond (to Au)", "isotope": "197Au", "quadrupole_coupling_size_MHz": 51.3, "highest_NQR_line_MHz": 26.4}, "Au3": {"Vzz_1e21_V_per_m2": 4.66, "asymmetry": 0.02, "Vzz_axis": "at 90° to its shortest bond (to Au)", "isotope": "197Au", "quadrupole_coupling_size_MHz": 61.6, "highest_NQR_line_MHz": 30.8}, "Au4": {"Vzz_1e21_V_per_m2": 3.07, "asymmetry": 0.23, "Vzz_axis": "at 90° to its shortest bond (to Au)", "isotope": "197Au", "quadrupole_coupling_size_MHz": 40.6, "highest_NQR_line_MHz": 20.5}, "Au5": {"Vzz_1e21_V_per_m2": 5.8, "asymmetry": 0.1, "Vzz_axis": "at 90° to its shortest bond (to Au)", "isotope": "197Au", "quadrupole_coupling_size_MHz": 76.7, "highest_NQR_line_MHz": 38.4}}}, "structure": {"cell": {"a": 10.939, "b": 2.847, "c": 7.028, "beta": 106.04}, "sites": [["Ag", "2a", 0, 0, 0], ["Au", "2a", 0.057, 0, 0.6187], ["Au", "2a", 0.3329, 0, 0.6687], ["Au", "2a", 0.3916, 0, 0.2825], ["Au", "2a", 0.6645, 0, 0.3313], ["Au", "2a", 0.7251, 0, 0.9513]], "relaxed_in": "r²SCAN", "starting_structure": "a calculated one from the Alexandria database"}, "ground_state": {"method": "r²SCAN", "program": "dft", "energy_above_hull_meV_per_atom": 15, "magnetic_order": "none"}, "notes_on_the_results": {"notes": ["At Au1, a coarser mesh of k-points changes the gradient by 15%.", "At Au2, a coarser mesh of k-points changes the gradient by 9%.", "At Au3, a coarser mesh of k-points changes the gradient by 9%.", "At Au4, a coarser mesh of k-points changes the gradient by 10%.", "At Au5, a coarser mesh of k-points changes the gradient by 7%.", "By Löwdin's projections in the DFT code, Au2's d orbitals hold 9.79 electrons, and dxy + dx²−y² − (dxz + dyz)/2 − dz² is −0.01, with z along the axis of Vzz; Au3's d orbitals hold 9.78 electrons, and dxy + dx²−y² − (dxz + dyz)/2 − dz² is −0.01, with z along the axis of Vzz; Au5's d orbitals hold 9.78 electrons, and dxy + dx²−y² − (dxz + dyz)/2 − dz² is −0.01, with z along the axis of Vzz. These counts move charge from anions to cations, so they compare only between sites with like neighbours, and to about 0.03 electron. A positive imbalance makes Vzz more positive, but uneven p orbitals, which aren't counted, often outweigh it.", "The gradient at Au1, Au2, Au3, Au4 and Au5 is less sure than the known error says. Those of linear gold(I) were 11 to 38% too small, and those of square-planar gold(III) up to 1.9 mm/s off, most of all where the measured one is near zero.", "At Ag, a coarser mesh of k-points may change the gradient by up to a quarter, or by 0.04 × 10²¹ V/m² where it is small."]}, "run_times": {"this_property": ["r²SCAN single point with electric field gradients (6 atoms, 3,840 k-points): 45 s on 16 vCPUs (Intel Xeon).", "r²SCAN single point with electric field gradients on a coarser k-mesh as a check (6 atoms, 2,100 k-points): 3.6 min on 4 vCPUs (Intel Xeon).", "r²SCAN single point (6 atoms, 972 k-points): 82 s on 4 vCPUs (AMD EPYC).", "Together these used 32 vCPU-minutes."]}}